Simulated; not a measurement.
{"formula": "CoPt2Sn4", "space_group": "R-3m", "property": "relaxed structure and formation energy", "method": {"name": "r²SCAN", "program": "our DFT code", "known_error": "On magnetic metals in our tests, it missed measured formation enthalpies by 0.08 eV per atom and volumes by 2% on average. Its competing phases and elements may have used any of our builds. Put on one zero, their energies agreed within 0.13 meV per atom in nine of ten, but about one magnetic run in fifty ended in another state."}, "notes": ["A learned potential took the relaxation's first steps, and DFT finished it. No distortion of lower symmetry was looked for, except any that an order of spins or orbitals brings, so the crystal may be unstable against one.", "The values with spin–orbit coupling rest on a further run, with no atom moved and the spins started along c. All the others leave it out. In our tests on six compounds, our DFT code and VASP differed by 0.01 eV per atom on average in the coupling's effect on the formation energy.", "The hull is built from a list of measured and predicted phases of these elements, in the same method. Most of those were relaxed by a learned potential and then loosely by DFT, which in a few left the potential's cell as it was.", "In our tests the cohesive energies of 22 transition metals missed by 0.4 eV per atom on average, and a compound carries its elements' errors in proportion.", "The states at the Fermi level are averaged over about 0.1 eV.", "A label such as Sn1 counts that element's sites, in the structure's order.", "The formation energy is relative to ferromagnetic fcc Co (lower in r²SCAN than its usual form), fcc Pt and grey Sn.", "Our list of phases has no other structure of this formula, so none was compared.", "r²SCAN puts the magnetic metals Cr, Fe and Co too low in energy beside many of their compounds, so one that has been made can seem unstable, most of all where that element is among its competing phases. In our tests, the formation energies of CoSb, Co₂P, Zr₂Co, HfCo₂, FeGe, FeSi and Cr₃Si lay about 0.1 to 0.2 eV per atom above measured ones, but those of Pt's alloys with Cr or Fe (CrPt₃, FePt, FePt₃ and Fe₃Pt) lay about as far below. r²SCAN puts grey tin, the reference for Sn, about 0.1 eV per atom too far below white tin, the metal (against the real difference in Mehl et al., arXiv:2010.07168). So a metal's formation energy can be about 0.1 eV too high for each Sn atom, as our fit to measured intermetallics also finds, with a wide scatter. That changes its energy above the hull only where elemental Sn is a competing phase.", "r²SCAN can give a metal moments that are too large, or that the real one lacks, and can choose the wrong order."], "caution": "Some of these results are doubtful; see the notes after them.", "structure": {"cell": {"a": 4.29, "c": 27.047}, "sites": [["Co", "3a", 0, 0, 0], ["Pt", "6c", 0, 0, 0.094], ["Sn", "6c", 0, 0, 0.2012], ["Sn", "6c", 0, 0, 0.3761]], "relaxed_in": "r²SCAN", "before_relaxation": {"source": "a calculated one from the Alexandria database", "space_group": "R-3m", "cell": {"a": 4.246, "c": 27.906}, "sites": [["Co", "3a", 0, 0, 0], ["Pt", "6c", 0, 0, 0.0935], ["Sn", "6c", 0, 0, 0.2008], ["Sn", "6c", 0, 0, 0.3735]]}}, "values": {"formation_energy_eV_per_atom": -0.319, "energy_above_hull_meV_per_atom": 57, "cohesive_energy_eV_per_atom": 4.48, "band_gap_eV": 0.0, "states_at_fermi_level_per_eV_per_atom": 0.33, "unenhanced_sommerfeld_coefficient_mJ_per_K2_per_mol_of_atoms": 0.78, "density_g_per_cm3": 10.68, "volume_Å3_per_atom": 20.53, "magnetic_order": "antiferromagnetic", "kind_of_order_is_decided_in_this_method": true, "net_moment_μB_per_formula_unit": 0.0, "formation_energy_with_spin_orbit_eV_per_atom": -0.303, "band_gap_with_spin_orbit_eV": 0.0, "states_at_fermi_level_with_spin_orbit_per_eV_per_atom": 0.33, "dimensions_of_bonding": 3, "is_polar": false, "nearest_neighbours_Å": {"Co–Pt": 2.54, "Pt–Sn": 2.68, "Co–Sn": 2.73}, "neighbours": {"Co": "2 Pt at 2.54 Å and 6 Sn at 2.73 Å", "Pt": "1 Co at 2.54 Å and 7 Sn (3 at 2.68, 3 at 2.84 and 1 at 2.90 Å)", "Sn1": "4 Pt (3 at 2.68 and 1 at 2.90 Å) and 6 Sn (3 at 3.10 and 3 at 3.46 Å)", "Sn2": "3 Co at 2.73 Å, 3 Pt at 2.84 Å and 6 Sn (3 at 3.39 and 3 at 3.46 Å)"}, "lowest_mixture_of_other_formulas": [{"formula": "PtSn2", "space_group": "Fm-3m", "share_of_atoms": 0.857, "formation_energy_eV_per_atom": -0.438, "structure_is_from": "the Materials Project"}, {"formula": "Co", "share_of_atoms": 0.143}], "energy_above_that_mixture_meV_per_atom": 57}, "notes_on_the_results": {"notes": ["In its magnetic order, a distortion shifts atoms by up to 0.01 Å, which is averaged out in the structure that is given."]}, "run_times": {"relaxation_and_ground_state": ["The learned potential PET-OMat, first guess at the structure, which DFT may not use (7 atoms): 10 s on 4 vCPUs (Intel Xeon).", "Our DFT code, r²SCAN single point, 5 runs: from 9 s (7 atoms, 256 k-points, light settings) to 38 s (7 atoms, 722 k-points, spin-polarised) on 4 vCPUs (AMD EPYC), summing to 1.8 min.", "Our DFT code, r²SCAN single point, 5 runs (spin-polarised): from 10 s (14 atoms, 128 k-points, light settings) to 40 s (28 atoms, 64 k-points, light settings) on 16 vCPUs (AMD EPYC), summing to 1.9 min.", "Our DFT code, r²SCAN relaxation, 4 runs (spin-polarised): from 16 s (7 atoms, 338 k-points, 6 steps) to 52 s (14 atoms, 360 k-points, 4 steps) on 16 vCPUs (AMD EPYC), summing to 2.0 min.", "Our DFT code, r²SCAN relaxation (7 atoms, 338 k-points, 6 steps): 24 s on 4 vCPUs (AMD EPYC).", "Our DFT code, r²SCAN single point with band energies (14 atoms, 360 k-points, bands at 225 k-points, spin-polarised): 77 s on 16 vCPUs (AMD EPYC).", "Our DFT code, r²SCAN single point with density of states (14 atoms, 80 k-points, 640-point k-mesh for the density of states, spin-polarised): 30 s on 16 vCPUs (AMD EPYC).", "Our DFT code, r²SCAN+SOC single point with density of states (14 atoms, 80 k-points, 640-point k-mesh for the density of states): 1.9 min on 16 vCPUs (AMD EPYC).", "Together these used 2.2 vCPU-hours."]}}